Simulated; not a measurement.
{"formula": "BeS", "space_group": "F-43m", "property": "pair of antisites", "of": {"defect": "Be and S on each other's sites", "ends_as": "another defect, in which an exchanged atom lies far from the site that it was given", "charge": 0}, "method": {"name": "r²SCAN supercell, relaxed in a fixed cell", "program": "dft", "known_error": "It wasn't checked against measurement; in seven tests a larger cell changed it by up to 0.34 eV, and may change it by more where the two atoms aren't neighbours or leave their sites."}, "notes": ["Two nearby atoms of unlike elements, from among Be and S, were exchanged in a supercell of 60 atoms that repeats every 10.3 Å, and all atoms were relaxed in the fixed cell.", "Only the neutral defect was calculated, though in a crystal with a gap a charged one may cost less.", "The remaining notes are on the crystal's structure and ground state.", "The gap in r²SCAN is typically 20 to 30% too narrow, by our tests."], "caution": "Some of these results are doubtful; see the notes after them.", "structure": {"cell": {"a": 4.869}, "sites": [["Be", "4a", 0, 0, 0], ["S", "4c", 0.25, 0.25, 0.25]], "relaxed_in": "r²SCAN", "starting_structure": "a measured one from the Crystallography Open Database"}, "values": {"energy_to_exchange_two_nearby_atoms_eV": 11.08}, "ground_state": {"method": "r²SCAN", "program": "dft", "energy_above_hull_meV_per_atom": 0, "magnetic_order": "none"}, "notes_on_the_results": {"notes": ["The cheapest pair that stays exchanged is Be–S (4.04 Å), whose exchange takes 11.08 eV.", "The exchanged S ends 1.1 Å and the exchanged Be ends 2.0 Å from the site that it was given, so the energy is that of what the swap turns into, and not of a plain pair of antisites. The distances that shorten by 0.4 Å or more, to under 3.6 Å, are 3 Be–S from 3.44 to 2.04 Å, 1 Be–S from 3.44 to 2.27 Å, 1 Be–S from 3.44 to 2.73 Å, 1 S–S from 3.44 to 2.90 Å, 2 Be–Be from 4.04 to 2.68 Å, 1 Be–S from 3.44 to 3.02 Å and 9 more, which may include new bonds. Besides, 2 S and 2 Be move by 0.7 to 2.0 Å.", "The crystal's gap in r²SCAN is 3.59 eV, and the swap leaves 6.0 electrons in it, about 0.8 eV above the valence band (from 0.3 to 1.1 eV in this cell), and 2.0 electrons in it, about 1.5 eV above the valence band.", "A learned potential (PET-OMat) gave DFT its first guess. It also pushed the atoms around this pair to look for other minima, and the lowest that it reached in that way led DFT to the form that counts. Be–S (2.11 Å) doesn't count, since on relaxing one of the two atoms goes back to its own site."]}, "run_times": {"this_property": ["The learned potential PET-OMat, relaxations of a supercell with an antisite pair, 2 runs (60 atoms, 1 defect position): 36 to 81 s each on 16 vCPUs (AMD EPYC).", "r²SCAN relaxation in a fixed cell, 3 runs (60 atoms, 8 k-points): from 72 s (6 steps) to 2.5 min (9 steps) on 16 vCPUs, summing to 5.4 min.", "r²SCAN single point, 5 runs (60 atoms): from 15 s (3×3×3 k-mesh) to 82 s (8 k-points, spin-polarised) on 16 vCPUs, summing to 4.1 min.", "r²SCAN single point, 2 runs (2 atoms): 4 s (240 k-points) and 8 s (810 k-points) on 4 vCPUs (Intel Xeon).", "Together these used 3.1 vCPU-hours.", "Its runs, timed or not, include those on the perfect crystal."]}}